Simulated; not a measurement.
{"formula": "Na2Mn2PaSe6", "space_group": "C2/m", "property": "relaxed structure and formation energy", "method": {"name": "r²SCAN+rVV10", "program": "dft", "known_error": "On compounds of Pa to Cm in our tests, with or without rVV10, it missed over 50 measured formation enthalpies by 0.07 to 0.08 eV per atom and 147 volumes by 2.2% on average. Its competing phases and elements may have used any of our builds. Put on one zero, their energies agreed within 0.13 meV per atom in nine of ten, but about one magnetic run in fifty ended in another state."}, "notes": ["A learned potential took the relaxation's first steps, and DFT finished it. No distortion of lower symmetry was looked for, except any that an order of spins or orbitals brings, so the crystal may be unstable against one.", "The values with spin–orbit coupling rest on a further run, with no atom moved and the spins started along c. All the others leave it out. With Pa to Cm we haven't tested the coupling's effect on the formation energy against measurement, and it can differ much between functionals and between programs.", "The hull is built from a list of measured and predicted phases of these elements, in the same method. Most of those were relaxed by a learned potential and then loosely by DFT, which in a few left the potential's cell as it was.", "In our tests the cohesive energies of 22 transition metals missed by 0.4 eV per atom on average, and a compound carries its elements' errors in proportion.", "In our tests the cohesive energies of Th to Cm missed by up to 1 eV per atom.", "A label such as Se1 counts that element's sites, in the structure's order.", "Our list of phases has no other structure of this formula, so none was compared.", "Few compounds of Pa have been made, so a missing competing phase is likelier than usual.", "Protactinium has no stable isotope, so this crystal is radioactive.", "r²SCAN+rVV10 can give a metal moments that are too large, or that the real one lacks, and can choose the wrong order."], "caution": "Some of these results are doubtful; see the notes after them.", "structure": {"cell": {"a": 6.779, "b": 11.385, "c": 7.394, "beta": 108.7}, "sites": [["Na", "4g", 0, 0.1619, 0], ["Mn", "4h", 0, 0.3307, 0.5], ["Pa", "2c", 0, 0, 0.5], ["Se", "4i", 0.28, 0, 0.2889], ["Se", "8j", 0.2371, 0.1742, 0.7238]], "relaxed_in": "r²SCAN+rVV10", "before_relaxation": {"source": "a calculated one from the Alexandria database", "space_group": "C2/m", "cell": {"a": 6.838, "b": 11.4, "c": 7.585, "beta": 108.33}, "sites": [["Na", "4g", 0, 0.1628, 0], ["Mn", "4h", 0, 0.3307, 0.5], ["Pa", "2c", 0, 0, 0.5], ["Se", "4i", 0.2845, 0, 0.2961], ["Se", "8j", 0.2327, 0.1761, 0.7184]]}}, "values": {"formation_energy_eV_per_atom": -1.23, "energy_above_hull_meV_per_atom": 20, "cohesive_energy_eV_per_atom": 4.16, "band_gap_eV": 0.0, "states_at_fermi_level_per_eV_per_atom": 0.18, "unenhanced_sommerfeld_coefficient_mJ_per_K2_per_mol_of_atoms": 0.42, "density_g_per_cm3": 5.29, "volume_Å3_per_atom": 24.57, "magnetic_order": "ferromagnetic", "kind_of_order_is_decided_in_this_method": false, "net_moment_μB_per_formula_unit": 9.0, "formation_energy_with_spin_orbit_eV_per_atom": -1.236, "band_gap_with_spin_orbit_eV": 0.0, "states_at_fermi_level_with_spin_orbit_per_eV_per_atom": 0.18, "dimensions_of_bonding": 3, "is_polar": false, "nearest_neighbours_Å": {"Mn–Se": 2.61, "Pa–Se": 2.75, "Na–Se": 2.91}, "neighbours": {"Na": "6 Se (2 at 2.91, 2 at 2.98 and 2 at 2.99 Å) [NaSe₆ octahedron, angles 78 to 104°]", "Mn": "6 Se (2 at 2.61, 2 at 2.62 and 2 at 2.79 Å) [MnSe₆ octahedron, angles 85 to 94°]", "Pa": "6 Se (4 at 2.75 and 2 at 2.82 Å) [PaSe₆ octahedron]", "Se1": "2 Mn at 2.62 Å, 1 Pa at 2.82 Å and 2 Na at 2.99 Å", "Se2": "2 Mn at 2.61 and 2.79 Å, 1 Pa at 2.75 Å and 2 Na at 2.91 and 2.98 Å"}, "shortest_distances_of_other_pairs_Å": {"Na–Na": 3.69, "Mn–Pa": 3.76, "Mn–Mn": 3.86}, "lowest_mixture_of_other_formulas": [{"formula": "Na3PaSe4", "space_group": "P2/c", "share_of_atoms": 0.485, "formation_energy_eV_per_atom": -1.528, "structure_is_by_analogy": true}, {"formula": "MnSe", "space_group": "P6_3/mmc", "share_of_atoms": 0.303, "formation_energy_eV_per_atom": -0.93, "structure_is_from": "the Materials Project"}, {"formula": "PaSe3", "space_group": "P2_1/m", "share_of_atoms": 0.121, "formation_energy_eV_per_atom": -1.356, "structure_is_by_analogy": true}, {"formula": "MnSe2", "space_group": "P-3m1", "share_of_atoms": 0.091, "formation_energy_eV_per_atom": -0.685, "structure_is_by_analogy": true}], "energy_above_that_mixture_meV_per_atom": 20}, "notes_on_the_results": {"notes": ["The states at the Fermi level are averaged over about 0.1 eV. Its bands overlap so little that this average may be what gives it most of them, so they and the Sommerfeld coefficient are only rough.", "Through its 6 Se, Na shares edges with 3 Na, 4 Mn and 2 Pa, and corners with 4 Mn and 2 Pa. Through its 6 Se, Mn shares edges with 4 Na, 3 Mn and 3 Pa, and corners with 4 Na. Through its 6 Se, Pa shares edges with 4 Na and 6 Mn, and corners with 4 Na.", "The formation energy is relative to bcc Na, antiferromagnetic δ-Mn (lower in r²SCAN+rVV10 than its usual form), tetragonal Pa and trigonal Se.", "The MnSe₂ in the mixture lies 50 meV per atom below a measured form, which is in space group Pa-3 (COD 1010097).", "The magnetic order is undecided, since the lowest states are too close to rank with confidence.", "It has no gap, as the valence and conduction bands overlap, by at least 0.14 eV.", "With spin–orbit coupling it has no gap, as the valence and conduction bands, of both spins together, overlap by at least 0.14 eV. Without it there is none, as they overlap by at least 0.14 eV. The two overlaps come from different k-points, so a change in them needn't all be the coupling's.", "Its bands, in r²SCAN+rVV10, touch or overlap only slightly, and that functional can close a real gap."]}, "run_times": {"relaxation_and_ground_state": ["The learned potential PET-OMat, first guess at the structure, which DFT may not use (11 atoms): 6 s on 4 vCPUs (AMD EPYC).", "r²SCAN+rVV10 single point (11 atoms, 32 k-points, spin-polarised): 24 s on 4 vCPUs (Intel Xeon).", "r²SCAN+rVV10 single point, 20 runs (spin-polarised): from 7 s (11 atoms, 180 k-points, light settings) to 1.8 min (22 atoms, 256 k-points) on 16 vCPUs, summing to 11 min.", "r²SCAN+rVV10 relaxation (11 atoms, 180 k-points, spin-polarised, 6 steps): 34 s on 16 vCPUs (Intel Xeon).", "r²SCAN+rVV10 single point with band energies, 4 runs (11 atoms, 8×8×8 k-mesh, spin-polarised): from 27 s (bands at 227 k-points) to 79 s (bands at 17 k-points) on 16 vCPUs, summing to 3.7 min.", "r²SCAN+rVV10 single point with density of states (11 atoms, 84 k-points, 672-point k-mesh for the density of states, spin-polarised): 29 s on 16 vCPUs (AMD EPYC).", "r²SCAN+rVV10+SOC single point with density of states (11 atoms, 84 k-points, 672-point k-mesh for the density of states): 3.0 min on 16 vCPUs (AMD EPYC).", "r²SCAN+rVV10+SOC single point with band energies (11 atoms, 84 k-points, bands at 18 k-points): 15 s on 16 vCPUs (AMD EPYC).", "Together these used 5.1 vCPU-hours."]}}